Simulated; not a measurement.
{"formula": "Li2U3O7(PO4)2", "space_group": "I4_1/amd", "property": "Bader charges", "method": {"name": "r²SCAN, with Bader's analysis of the density", "program": "our DFT code", "known_error": "In our tests on over 100 crystals, our DFT code's and VASP's mean charges of an element differed by 0.01 e in the median, and by about 0.3 e at most, in perchlorates, where our DFT code's match a calculation with all the electrons."}, "notes": ["Sites are numbered by element in the order of the structure's list, and are given only where an element's atoms differ by 0.05 e or more.", "A Bader charge is not an oxidation state: in a salt it's usually smaller, and in an alloy it also counts how the atoms share the space.", "Our own script averages the atoms' charges, and gives any maximum of the density on a bond between two like atoms of a non-metal or metalloid to those atoms.", "The values leave out spin–orbit coupling.", "The remaining notes are on the crystal's structure and ground state.", "Where empty 5f levels set the gap, that in r²SCAN can be far narrower than a hybrid functional's, and we haven't tested it against measurement.", "With spin–orbit coupling a gap in r²SCAN is usually too narrow, so it needn't be nearer the real one than the gap without."], "caution": "The crystal's structure or ground state is in some doubt; see the notes after the results.", "structure": {"origin_choice": 2, "cell": {"a": 7.146, "c": 25.244}, "sites": [["Li", "8e", 0, 0.25, 0.0605], ["U", "4a", 0, 0.75, 0.125], ["U", "8e", 0, 0.25, 0.2913], ["P", "8e", 0, 0.25, 0.1634], ["O", "4b", 0, 0.25, 0.375], ["O", "8e", 0, 0.25, 0.8049], ["O", "16h", 0, 0.0016, 0.7116], ["O", "16h", 0, 0.0788, 0.1266], ["O", "16h", 0, 0.0823, 0.5481]], "relaxed_in": "r²SCAN", "starting_structure": "a measured one from the Crystallography Open Database"}, "values": {"mean_charges_e": {"Li": 0.91, "U": 3.11, "P": 3.88, "O": -1.26}, "charges_of_unlike_sites_e": {"O1": -1.1, "O2": -0.91, "O3": -0.99, "O4": -1.52, "O5": -1.5}, "mean_basin_volumes_Å3": {"Li": 3.4, "U": 15.0, "P": 2.8, "O": 17.2}}, "ground_state": {"method": "r²SCAN", "program": "our DFT code", "energy_above_hull_meV_per_atom": 0, "magnetic_order": "none"}, "notes_on_the_results": {"notes": ["The basins leave out 2% of the cell, where the density is under 0.001 electrons per bohr³.", "The remaining notes are on the crystal's structure and ground state.", "The ground state's band edges weren't searched for again with spin–orbit coupling, so its gap with that may be too wide."]}, "run_times": {"this_property": ["Our DFT code, r²SCAN single point with Bader charges (44 atoms, 64 k-points): 51 s on 16 vCPUs (AMD EPYC)."]}}